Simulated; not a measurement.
{"formula": "CdCON2H4Cl2", "space_group": "P-1", "property": "point defect", "of": {"defect": "Eu on Cd's site"}, "method": {"name": "HSE06 supercell at one k-point, with the atoms held where r²SCAN+rVV10 left them after a search in PBEsol, and corrected for its size", "program": "VASP 6.6.1, with our DFT code for the band gap and the permittivities, and pydefect 0.10.1 for the correction", "known_error": "Levels of a 4f shell weren't checked against measurement, but in r²SCAN Eu's lay 1.1 and 2.9 eV nearer the valence band, in two crystals, than an empirical model of spectra puts them."}, "notes": ["Charges from +1 to −3 were calculated, in a supercell of 88 atoms whose images lie 10.4 Å apart. There, at one mean-value k-point, away from Γ, VASP relaxed 20 defect structures with PBEsol, and then, with r²SCAN+rVV10, the best at each charge that the defect held. A relaxation stops, often at its first step in the second functional, once it is predicted to gain under 4 meV more in the first or 8 meV in the second, and that gain is counted. One that runs out of steps may have up to 50 meV left. The size correction (after Kumagai and Oba) uses a static permittivity of 4.6 to 6.9 by axis.", "VASP then ran HSE06 on four of the defect's structures and on the perfect cell, with the atoms held. Those are the states that were stable in r²SCAN or might become so, with any other spin that lay lowest in PBEsol but that neither of the two could hold, and the hybrid hasn't tested any other charge. The valence-band top is the perfect cell's highest level, moved by r²SCAN's step from its k-point to the true top, and the gap of 5.3 eV is HSE06's by our DFT code.", "Each charge's spin was set by Hund's rule. Only the nearest neighbours are listed, so longer bonds may be left out.", "The remaining notes are on the crystal's structure and ground state.", "The gap in r²SCAN+rVV10 is typically 20 to 30% too narrow, by our tests."], "caution": "Some of these results are doubtful; see the notes after them.", "values": {"host_band_gap_eV": 5.25, "stable_charges": [1, 0, -2], "transition_levels": [{"charges": "+1/0", "above_valence_band_eV": 2.0, "below_conduction_band_eV": 3.25}, {"charges": "0/-2", "above_valence_band_eV": 4.83, "below_conduction_band_eV": 0.43}]}, "structure": {"cell": {"a": 3.739, "b": 8.072, "c": 9.648, "alpha": 76.63, "beta": 85.81, "gamma": 83.45}, "sites": [["Cd", "2i", 0.2633, 0.3823, 0.1828], ["C", "2i", 0.3221, 0.9713, 0.3135], ["O", "2i", 0.2145, 0.1228, 0.3245], ["N", "2i", 0.2288, 0.8386, 0.4151], ["N", "2i", 0.4802, 0.0613, 0.8011], ["H", "2i", 0.0828, 0.8579, 0.5041], ["H", "2i", 0.3343, 0.7182, 0.4134], ["H", "2i", 0.3727, 0.182, 0.801], ["H", "2i", 0.3698, 0.964, 0.8697], ["Cl", "2i", 0.19, 0.695, 0.9894], ["Cl", "2i", 0.2933, 0.5015, 0.6816]], "relaxed_in": "r²SCAN+rVV10", "starting_structure": "a measured one from the Crystallography Open Database"}, "ground_state": {"method": "r²SCAN+rVV10", "program": "our DFT code", "energy_above_hull_meV_per_atom": 11, "magnetic_order": "none"}, "notes_on_the_results": {"notes": ["As the Fermi level rises through the gap, the defect's charge goes from +1 to 0, then −2. (+1/0) lies 2.00 eV above the valence-band top and 3.25 eV below the conduction-band bottom. (0/−2) lies 4.83 eV above the valence-band top and 0.43 eV below the conduction-band bottom. It takes more than one electron at once (negative U), and there the charge −1 lies 0.36 eV higher.", "Counting from the valence-band top, the study from r²SCAN+rVV10's energies, in the same gap, has (+1/0) at 2.07 eV; (0/−2) at 4.70 eV.", "At a charge of +1, with six unpaired electrons and 99% of the atoms' spin on one Eu, it has 1 O at 2.22 Å and 5 Cl at 2.70 to 2.81 Å, where Cd had 1 O at 2.24 Å and 5 Cl at 2.57 to 2.77 Å. At a charge of 0, with seven unpaired electrons and 99% of the atoms' spin on one Eu, it has 1 O at 2.35 Å and 5 Cl at 2.77 to 2.92 Å, where Cd had 1 O at 2.24 Å and 5 Cl at 2.57 to 2.77 Å. At a charge of −2, with seven unpaired electrons and 99% of the atoms' spin on one Eu, it has 1 O at 2.51 Å and 5 Cl at 2.82 to 2.86 Å, where Cd had 1 O at 2.24 Å and 5 Cl at 2.57 to 2.77 Å, and lies 0.4 Å off the site, and 2 Cl atoms have moved 1.1 Å off their sites.", "At a charge of −3 at least one starting structure didn't settle, or rearranged the whole cell, and is left out. Where Eu has a partly filled d or f shell, its levels are less sure, since its structures and spins come from semilocal functionals, and a hybrid too can misplace such a shell. Spin–orbit coupling is left out, though it is strong in the f shell of Eu.", "In the study in r²SCAN, the last electron at a charge of −2 is bound hardly more deeply, if at all, than one that traps itself in the perfect crystal, which gains 0.65 eV with its self-interaction avoided. So it may belong or pass to the host, and that charge may not be stable. HSE06 often makes so wide a gap too narrow, by a few tenths of an eV or, in the widest, by over 2 eV, so levels may lie further from one edge or both than is given, and one just inside the true gap may be missed."]}, "run_times": {"this_property": ["Our DFT code, r²SCAN single point (22 atoms, 36 k-points): 17 s on 4 vCPUs (AMD EPYC).", "Our DFT code, r²SCAN single point (22 atoms, 144 k-points): 12 s on 16 vCPUs (AMD EPYC).", "Our DFT code, r²SCAN single point with band energies, 2 runs (22 atoms, 36 k-points): 7 s (bands at 29 k-points) and 14 s (bands at 131 k-points) on 16 vCPUs (AMD EPYC).", "Our DFT code, HSE06 single point with band energies (22 atoms, 20 k-points, bands at 2 k-points): 46 s on 16 vCPUs (AMD EPYC).", "Our DFT code, r²SCAN single point with band energies (22 atoms, 96 k-points, bands at 4 k-points): 9 s on 16 vCPUs (AMD EPYC).", "Our DFT code, r²SCAN DFPT Γ-point phonons, permittivity and Born charges with their ground state (22 atoms, 36 k-points, further k-points of its own for the field's response): 41 s on 16 vCPUs (AMD EPYC).", "pydefect, finite-size charge corrections, 26 runs: 2 to 3 s each on 4 vCPUs, summing to 68 s.", "Its runs, timed or not, include those on the perfect crystal, and the semilocal search for the defect's structures."]}}